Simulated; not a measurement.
{"formula": "ZrFeAs2", "space_group": "P4/nmm", "property": "magnetic ordering temperature, exchange couplings and magnons", "method": {"name": "r²SCAN linear response, with a classical Monte Carlo", "program": "The DFT code and UppASD 6.0.2"}, "notes": ["These values belong to the calculated collinear order, which may well not be the real one, and another order would have others.", "The spins are turned slightly, with all the electrons free to relax, and the energy is mapped on E = −Σ J e·e over pairs of unit vectors, so a positive J favours parallel spins.", "The response is on a k-mesh of 507 points, with 172 empty bands and a smearing of 0.1 eV.", "The Curie–Weiss temperature is much rougher than an ordering temperature, and can have the wrong sign where couplings compete.", "A coupling's neighbours are the number of such pairs that an atom of its first site has, on average.", "The remaining notes are on the crystal's structure and ground state.", "r²SCAN puts the magnetic metals Cr, Fe and Co too low in energy beside many of their compounds, so one that has been made can seem unstable, most of all where that element is among its competing phases.", "In square sheets of Fe in tetrahedra, r²SCAN gives moments that are too large, and often a gap. Real crystals with such sheets are mostly metals, with smaller moments or, as in FeSe and LiFeAs, no magnetic order.", "r²SCAN can give a metal moments that are too large, or that the real one lacks, and can choose the wrong order."], "caution": "Some of these results are doubtful; see the notes after them.", "values": {"neel_temperature_K": 837, "mean_field_temperature_K": 1790, "curie_weiss_temperature_K": 1790, "model_keeps_the_order": true, "magnon_bandwidth_meV": 584, "mean_spins_with_what_they_induce_μB": {"Fe": 2.69}, "chief_couplings": [{"pair": "Fe–Fe", "distance_Å": 2.65, "neighbours": 4, "spins": "parallel", "J_meV": 103.9}, {"pair": "Fe–Fe", "distance_Å": 3.74, "neighbours": 4, "spins": "parallel", "J_meV": 11.3}, {"pair": "Fe–Fe", "distance_Å": 5.29, "neighbours": 4, "spins": "parallel", "J_meV": 8.3}, {"pair": "Fe–Fe", "distance_Å": 5.92, "neighbours": 8, "spins": "parallel", "J_meV": -3.1}, {"pair": "Fe–Fe", "distance_Å": 11.0, "neighbours": 8, "spins": "opposed", "J_meV": 0.6}]}, "structure": {"origin_choice": 2, "cell": {"a": 3.743, "c": 9.641}, "sites": [["Zr", "2c", 0.25, 0.25, 0.2778], ["Fe", "2a", 0.75, 0.25, 0], ["As", "2b", 0.75, 0.25, 0.5], ["As", "2c", 0.25, 0.25, 0.824]], "relaxed_in": "r²SCAN", "starting_structure": "a calculated one from the Alexandria database"}, "ground_state": {"method": "r²SCAN", "program": "dft", "energy_above_hull_meV_per_atom": 35, "magnetic_order": "antiferromagnetic"}, "notes_on_the_results": {"notes": ["In this calculation it is a metal.", "All of one atom's couplings add up to: Fe +463 meV. In such a sum each counts as positive where it favours this order. The model fades them out between 7 and 14 Å, and each sum is of the faded ones, though the chief couplings are given whole. In the model, parallel spins lie 0.04 meV per spin above this order, with the structure held.", "In the model this order is stable against every small turn, so no spiral, canting or other order lies lower.", "In one direction its order has next to no stiffness, since its layers or chains are hardly coupled or since couplings cancel, and a lone layer or chain of such spins never quite orders. So the Monte Carlo's figure is only an estimate: the temperature at which the order spreads across the finite sample that was simulated, or across one of its layers. Whether and where the real crystal orders would depend on its anisotropy and on quantum fluctuations, which are left out.", "The magnons are from linear spin-wave theory without anisotropy, and a softer mode lies below the long waves, so no speed is given for them. The higher magnons would be broadened by the electrons' spin flips."]}, "run_times": {"this_property": ["r²SCAN single point (16 atoms, 50 k-points, spin-polarised, light settings): 13 s on 4 vCPUs (AMD EPYC).", "r²SCAN single point with exchange couplings (16 atoms, 507 k-points, spin-polarised): 50 min on 16 vCPUs (AMD EPYC).", "UppASD, classical Heisenberg Monte Carlo temperature scan with the model's ground state and spin waves (4 spins and 356 couplings per cell, supercells of some thousands of spins): 67 s on 16 vCPUs (AMD EPYC).", "Together these used 14 vCPU-hours."]}}